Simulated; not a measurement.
{"what": "the O 1s and S 2p XPS lines at a defect", "defect": "a dangling bond on O, backed by one Al", "place": "0.3 Å into the amorphous Al₂O₃ from interface 2, monolayer MoS₂ over amorphous Al₂O₃", "stack": "amorphous Al₂O₃ on monolayer MoS₂", "series": ["XPS lines: the dangling bonds of one stack, in a stack of amorphous Al₂O₃ on monolayer MoS₂"], "model": "The clean cell has 210 atoms and is 12.7 × 11.0 Å in the plane. It repeats 6 Å of monolayer MoS₂ and 13 Å of amorphous Al₂O₃, with no vacuum. The periodic stack alternates unstrained monolayer MoS₂ with amorphous Al₂O₃, whose outermost O atoms are 11 Å apart, across van der Waals gaps. The oxide's faces have 2.9 hydroxyl groups per nm². The oxide was melted and quenched alone, between flat walls, on the learned potential NEP89, and then annealed on the learned potential PET-MAD, while a restraint kept the film from polarising along the normal. This one was chosen from 8 that r²SCAN+rVV10 relaxed, by their energies, gaps, built-in fields and odd coordinations. r²SCAN+rVV10 aged it by keeping whichever of 168 local disturbances lowered it, and relaxed its atoms and its period. It is one model of many possible local structures. The disorder of so small a cell leaves a built-in field of about 0.4 V/nm in the film, in HSE06, which shifts its levels with depth.", "method": "XPS binding energies by ΔSCF in VASP 6.6.1, with plane waves to 420 eV and PAW potentials, in the screened hybrid HSE06, the meta-GGA r²SCAN and the GGA PBEsol, each self-consistent. A binding energy is the total energy with one core electron taken from one atom, less the ground state's, with the atoms held. The valence electrons relax about the hole. The hole is spherical and has no spin, and the other core electrons are frozen, so there are no multiplets, spin–orbit splittings, satellites or widths. The structures were relaxed beforehand in our DFT code's HSE06 with D3(BJ). The runs have the one k-point (¼, ¼, ¼). The electron leaves the cell, and the hole's periodic images are removed by this study's own solution of Komsa and Pasquarello's model, with the layers' calculated optical permittivities. That leaves a lone hole at its nearest interface, with the thick layer on each side going on for ever, and with any layer of under 8.5 Å between them as it is. No layer has free carriers. That model has 0.9 Å of vacuum on each side of the monolayer, which best fitted the calculated potential about holes in such stacks. The defect has the lowest form that a search found near its site, from starts that were built by rule or proposed by learned potentials. It's named as it was built, and its bonds show what it became. Only a few of the added and near atoms have a hole. Most near ones were picked for a bond to an added atom or for the largest change of their potential in our DFT code, so they aren't typical. Each charge has the spin that a search for lower electronic states found in our DFT code, and keeps it with the hole. Of the charges that stayed at the defect, those given are up to three that HSE06 has lowest as the Fermi level crosses the gap of monolayer MoS₂, with the one at its top, and the neutral one of a bare O vacancy. None under −4 was tried, and those over +4 only for some impurities and added protons. The defect's own images are removed by that model too, with static permittivities, and its cell is lined up with the clean stack at the far atoms. The PAW files are Al_GW, H, Mo_sv, O and S_GW. VASP's warning from BRMIX comes once, as a charged cell's run starts from neutral atoms' densities, and is harmless there. Where mixing didn't settle, a run went on by direct minimisation, and any error from FEXCP is that first try's.", "known_errors": "Against measurements, this study's HSE06 values (r²SCAN's at metals) were off on average by 0.32 eV (28.4%) in 55 shifts of atoms at interfaces or defects (with the right sign in 50 of the 51 of 0.3 eV or more), 0.33 eV (12.1%) in 16 shifts between layers (with the right sign in 16 of the 16 of 0.3 eV or more) and 0.42 eV (42% of a typical shift of 1 eV) in 38 lines counted from another element's or from a metal's Fermi level. Our marks are 25% with nine right signs in ten for each of the first two groups, and 0.5 eV for the third. By those, the first misses. Without GeO₂'s values, whose miss led us to change Ge's PAW file, the first group was 0.29 eV (26.6%) off, and the first misses. 49 more measured values have no calculated one. A measured peak's assignment to a bonding is itself often inferred, and some were measured on another shell, as Ga's and Ge's 3d. Of the shifts in the first two groups, O's 12 were 0.50 eV (32.1%) off. As a test of the frozen core, HSE06's shifts between gas molecules were set against all-electron ΔSCF in PySCF: O 1s was, on average over 15 shifts, 0.02 eV (1%) off; S 2p was, on average over 2 shifts, 0.52 eV (7%) too large. In r²SCAN, a cell of twice the area moved six shifts in three clean stacks by up to 0.04 eV (4% of a shift of 1 eV), and a 4 × 4 mesh of k-points by up to 0.01. A shift between two layers includes this model's interface dipole. Its error can only be judged from the band offsets, which have the functional's own error too. In our DFT code's HSE06 its barrier for holes from MoS₂ into amorphous Al₂O₃, as a mean over its interfaces, is 2.48 eV (75%) under one laboratory's measurement, which was probably on sapphire. Over this study's defects the size checks average 0.02, 0.03 and 0.07 eV at charges 0, ±1 and ±2 (about 9, 3 and 6% of the initial-state changes), though far-reaching forms have none. At ±3 and ±4, where few have one, the correction for the defect's images averages 0.4 eV (25%). No higher charge has one, so those are the least sure. ", "notes": ["With the defect in charge +1, the whole sheet has slid along the film, as only so small a cell allows; the O has bonded to an atom of the sheet, so it's no dangling bond there; S3 lies 1.6 Å from its own site in the clean stack.", "With the defect in charge −1, the whole sheet has slid along the film, as only so small a cell allows."], "conventions": "A shift is positive where the binding energy is higher, and counts from a layer's mean line in the clean stack: O 1s from that of the amorphous Al₂O₃ and S 2p from that of the monolayer MoS₂. A mean line is that of the layer's regular inner atoms, with their mean initial state and the mean screening of up to three of them. A shift's initial-state part is that of the core's Kohn–Sham level in the ground state, and its final-state part is the rest, which comes from how the hole is screened. Each binding energy is calculated as a difference from the same line in a gas, and put on an absolute scale by the measured O 1s at 539.9 eV in H₂O (as given in Huang, J. Chem. Theory Comput., 20, 7990, 2024) and S 2p₃/₂ at 170.2 eV in H₂S (as given in Jolly, Lawrence Berkeley Laboratory report LBL-2565, 1974). A shift uses no measured value. The valence edge of monolayer MoS₂ is the lone sheet's, at the layer's middle in the clean stack, in each functional's own bands, and a crystal's includes spin–orbit coupling. Its distance from this cell's last filled level is our DFT code's, with r²SCAN's for PBEsol. A measurement from the Fermi level is higher by that level's height over the edge. An IAO charge is an atom's charge in our DFT code's intrinsic atomic orbitals, in HSE06, without the hole. Atoms keep their numbers in the clean stack. A depth counts from the plane that divides two layers, which an interface's own atoms can lie on either side of. Interface 1 is monolayer MoS₂ under amorphous Al₂O₃. Interface 2 is monolayer MoS₂ over amorphous Al₂O₃. Added atoms follow the last. A change is an atom's binding energy with the defect, less its own in the clean stack. Places in Å count from the defect's centre, with z across the layers.", "mean_lines_of_the_clean_stack": [{"line": "S 2p", "layer": "monolayer MoS₂", "inner_atoms": 32, "of_which_a_hole_counts_in_the_mean": 1, "shift_eV": "the zero", "S 2p₃/₂ binding energy from the valence edge of monolayer MoS₂, eV": {"HSE06": 160.82, "r²SCAN": 161.0, "PBEsol": 161.31}, "standard_deviation_of_their_initial_state_shifts_in_PBEsol_eV": 0.05, "slope_of_the_layer's_initial_state_shifts_along_z_in_PBEsol_eV_per_nm": -0.02, "part of the line that is screening by the other layers, in the continuum model, eV": 0.18}, {"line": "O 1s", "layer": "amorphous Al₂O₃", "inner_atoms": 63, "of_which_a_hole_counts_in_the_mean": 3, "shift_eV": "the zero", "O 1s binding energy from the valence edge of monolayer MoS₂, eV": {"HSE06": 529.27, "r²SCAN": 529.65, "PBEsol": 529.88}, "standard_deviation_of_their_initial_state_shifts_in_PBEsol_eV": 0.46, "slope_of_the_layer's_initial_state_shifts_along_z_in_PBEsol_eV_per_nm": 0.35, "part of the line that is screening by the other layers, in the continuum model, eV": -0.05}], "the_same_atoms_in_the_clean_stack": [{"atom": "O132", "place": "0.9 Å into the amorphous Al₂O₃ from interface 2", "bonds_angstrom": {"H207": 0.953, "Al69": 1.717}, "bond_angles_degrees": [125], "iao_charge": -0.86, "O 1s shift, eV": {"HSE06": 0.78, "r²SCAN": 0.75, "PBEsol": 0.71}, "parts_of_PBEsol's_shift_eV": {"initial_state": 0.65, "final_state": 0.06}}, {"atom": "S3", "place": "1.6 Å into the monolayer MoS₂ from interface 2", "bonds_angstrom": {"Mo1": 2.366, "Mo9": 2.375, "Mo6": 2.376}, "bond_angles_degrees": [84, 85, 85], "iao_charge": -0.19, "S 2p shift, eV": {"HSE06": 0.19, "r²SCAN": 0.19, "PBEsol": 0.19}, "parts_of_PBEsol's_shift_eV": {"initial_state": 0.13, "final_state": 0.06}}, {"atom": "O169", "place": "2.4 Å into the amorphous Al₂O₃ from interface 2", "bonds_angstrom": {"Al95": 1.808, "Al69": 1.814, "Al84": 1.82}, "bond_angles_degrees": [110, 116, 120], "iao_charge": -0.91, "O 1s shift, eV": {"HSE06": 1.6, "r²SCAN": 1.56, "PBEsol": 1.47}, "parts_of_PBEsol's_shift_eV": {"initial_state": 1.44, "final_state": 0.03}}], "with_the_defect": [{"charge": "+1", "net_spin_moment_mu_B": 0, "Fermi levels at which our DFT code's HSE06 has it lowest of the charges that stayed at the defect, in eV over the valence edge of monolayer MoS₂ where that layer comes nearest, in a gap of 2.12 eV": [0.0, 1.56], "place": "0.2 Å into the amorphous Al₂O₃ from interface 2", "new_bonds_angstrom": {"S3–O132": 1.53, "Al69–O156": 1.99}, "broken_bonds_angstrom": {"Al62–O156": 2.5}, "atoms_with_a_hole": [{"atom": "O132", "which": "0.0 Å from the defect's centre", "place": "0.2 Å into the amorphous Al₂O₃ from interface 2", "bonds_angstrom": {"S3": 1.533, "Al69": 1.871}, "bond_angles_degrees": [149], "iao_charge": -0.8, "O 1s shift, eV": {"HSE06": 1.64, "r²SCAN": 1.62, "PBEsol": 1.51}, "parts_of_PBEsol's_shift_eV": {"initial_state": 2.74, "final_state": -1.23}, "change_eV": {"HSE06": 0.86, "r²SCAN": 0.86, "PBEsol": 0.81}, "parts_of_PBEsol's_change_eV": {"initial_state": 2.09, "final_state": -1.28}}, {"atom": "S3", "which": "1.5 Å from the defect's centre", "place": "1.3 Å into the monolayer MoS₂ from interface 2", "bonds_angstrom": {"O132": 1.533, "Mo1": 2.368, "Mo6": 2.377, "Mo9": 2.386}, "iao_charge": 0.62, "S 2p shift, eV": {"HSE06": 3.07, "r²SCAN": 3.0, "PBEsol": 2.8}, "parts_of_PBEsol's_shift_eV": {"initial_state": 2.62, "final_state": 0.18}, "change_eV": {"HSE06": 2.88, "r²SCAN": 2.81, "PBEsol": 2.61}, "parts_of_PBEsol's_change_eV": {"initial_state": 2.49, "final_state": 0.12}}, {"atom": "O169", "which": "3.0 Å from the defect's centre", "place": "2.3 Å into the amorphous Al₂O₃ from interface 2", "bonds_angstrom": {"Al84": 1.791, "Al95": 1.799, "Al69": 1.828}, "bond_angles_degrees": [98, 122, 124], "iao_charge": -0.91, "O 1s shift, eV": {"HSE06": 1.44, "r²SCAN": 1.41, "PBEsol": 1.35}, "parts_of_PBEsol's_shift_eV": {"initial_state": 1.38, "final_state": -0.03}, "change_eV": {"HSE06": -0.16, "r²SCAN": -0.14, "PBEsol": -0.12}, "parts_of_PBEsol's_change_eV": {"initial_state": -0.06, "final_state": -0.06}}], "near_atoms_angstrom": {"O132": [0.0, 0.0, 0.0], "S3": [0.11, 0.13, 1.52], "Al69": [0.33, 0.72, -1.7], "H209": [-0.36, 2.58, -0.32], "O192": [0.39, 2.45, -0.91], "O156": [0.13, -1.07, -2.54], "O169": [2.08, 0.4, -2.1], "S16": [-1.46, -2.63, 1.47], "H208": [-3.25, -0.08, -0.93], "S31": [-3.07, 0.14, 1.49], "O180": [-0.57, 1.46, -3.04], "Mo1": [-1.48, -0.8, 3.01], "S28": [1.73, -2.64, 1.47], "Al95": [1.9, -1.29, -2.69], "Mo6": [1.75, -0.8, 2.97], "Mo9": [0.15, 2.01, 2.98], "S5": [-1.48, 2.92, 1.5]}, "PBEsol's initial-state changes of the near atoms' lines, with no hole, eV": {"O132 1s": 2.09, "S3 2p": 2.49, "Al69 2p": 1.0, "O192 1s": -0.09, "O156 1s": 0.43, "O169 1s": -0.06, "S16 2p": 0.3, "S31 2p": 0.44, "O180 1s": 0.21, "Mo1 3d": 0.31, "S28 2p": 0.23, "Al95 2p": 0.22, "Mo6 3d": 0.31, "Mo9 3d": 0.37, "S5 2p": 0.48}}, {"charge": "−1", "net_spin_moment_mu_B": 0, "Fermi levels at which our DFT code's HSE06 has it lowest of the charges that stayed at the defect, in eV over the valence edge of monolayer MoS₂ where that layer comes nearest, in a gap of 2.12 eV": [1.56, 2.12], "place": "1.3 Å into the amorphous Al₂O₃ from interface 2", "new_bonds_angstrom": {"Al95–O132": 1.87}, "atoms_with_a_hole": [{"atom": "O132", "which": "0.0 Å from the defect's centre", "place": "1.3 Å into the amorphous Al₂O₃ from interface 2", "bonds_angstrom": {"Al69": 1.713, "Al95": 1.87}, "bond_angles_degrees": [90], "iao_charge": -1.0, "O 1s shift, eV": {"HSE06": -2.52, "r²SCAN": -2.51, "PBEsol": -2.39}, "parts_of_PBEsol's_shift_eV": {"initial_state": -1.71, "final_state": -0.68}, "change_eV": {"HSE06": -3.29, "r²SCAN": -3.27, "PBEsol": -3.1}, "parts_of_PBEsol's_change_eV": {"initial_state": -2.37, "final_state": -0.73}}, {"atom": "S3", "which": "3.2 Å from the defect's centre", "place": "1.5 Å into the monolayer MoS₂ from interface 2", "bonds_angstrom": {"Mo6": 2.375, "Mo1": 2.376, "Mo9": 2.397}, "bond_angles_degrees": [84, 84, 84], "iao_charge": -0.18, "S 2p shift, eV": {"HSE06": -0.07, "r²SCAN": -0.08, "PBEsol": -0.06}, "parts_of_PBEsol's_shift_eV": {"initial_state": -0.1, "final_state": 0.04}, "change_eV": {"HSE06": -0.26, "r²SCAN": -0.27, "PBEsol": -0.25}, "parts_of_PBEsol's_change_eV": {"initial_state": -0.24, "final_state": -0.01}}, {"atom": "O169", "which": "2.4 Å from the defect's centre", "place": "2.6 Å into the amorphous Al₂O₃ from interface 2", "bonds_angstrom": {"Al84": 1.721, "Al69": 1.812, "Al95": 1.824}, "bond_angles_degrees": [88, 125, 143], "iao_charge": -0.93, "O 1s shift, eV": {"HSE06": -0.1, "r²SCAN": -0.11, "PBEsol": -0.1}, "parts_of_PBEsol's_shift_eV": {"initial_state": -0.14, "final_state": 0.04}, "change_eV": {"HSE06": -1.7, "r²SCAN": -1.66, "PBEsol": -1.57}, "parts_of_PBEsol's_change_eV": {"initial_state": -1.58, "final_state": 0.01}}], "near_atoms_angstrom": {"O132": [0.0, 0.0, 0.0], "Al69": [-0.05, 1.6, -0.62], "Al95": [1.12, -0.5, -1.42], "O169": [1.59, 1.26, -1.32], "O156": [-0.37, -0.57, -2.45], "O188": [2.1, -1.94, -0.9], "O180": [-1.05, 2.12, -2.0], "S3": [-0.2, 1.59, 2.79], "O192": [-0.03, 3.22, 0.22], "S28": [1.39, -1.14, 2.77], "Al89": [-1.67, -1.73, -2.3], "H209": [0.14, 3.22, 1.17], "S16": [-1.79, -1.14, 2.76], "O138": [-0.58, -3.11, -1.64], "Al62": [-1.25, 0.82, -3.24], "H208": [-3.58, 0.61, 0.05], "H210": [3.75, 0.3, -0.13]}, "PBEsol's initial-state changes of the near atoms' lines, with no hole, eV": {"O132 1s": -2.37, "Al69 2p": -0.95, "Al95 2p": -1.04, "O169 1s": -1.58, "O156 1s": -1.09, "O188 1s": -0.79, "O180 1s": -0.44, "S3 2p": -0.24, "O192 1s": -0.14, "S28 2p": -0.3, "Al89 2p": -0.4, "S16 2p": -0.21, "O138 1s": -0.38, "Al62 2p": -0.52}}], "agreement_of_the_functionals_on_the_changes": {"margin": 0.1, "all methods": {"on_each_atom's_sign": {"agree": 6, "disagree": 0}, "on_each_pair's_order": {"agree": 14, "disagree": 0, "too_close_to_tell": 1}}, "r²SCAN against HSE06": {"on_each_atom's_sign": {"agree": 6, "disagree": 0}, "on_each_pair's_order": {"agree": 14, "disagree": 0, "too_close_to_tell": 1}, "mean_difference": 0.0, "mean_absolute_difference_as_percent_of_the_mean_size": 1.7, "mean_absolute_difference_in_changes_between_atoms_as_percent_of_their_mean_size": 1.7}, "PBEsol against HSE06": {"on_each_atom's_sign": {"agree": 6, "disagree": 0}, "on_each_pair's_order": {"agree": 14, "disagree": 0, "too_close_to_tell": 1}, "mean_difference": 0.00833, "mean_absolute_difference_as_percent_of_the_mean_size": 7.5, "mean_absolute_difference_in_changes_between_atoms_as_percent_of_their_mean_size": 7.4}}, "median minutes for one hole on 32 CPUs, with each functional starting from the last one's orbitals": {"PBEsol": 2.3, "r²SCAN": 3.5, "HSE06": 15.7}, "run_times": ["single points of the ground state in VASP, in PBEsol, then r²SCAN, then HSE06, 3 runs (209 to 210 atoms): 1,316 to 1,865 s each on 32 vCPUs (AMD EPYC, Intel Xeon).", "single points with a core hole in VASP, in PBEsol, then r²SCAN, then HSE06, 13 runs (209 to 210 atoms): 739 to 1,996 s each on 32 vCPUs (AMD EPYC, Intel Xeon)."]}